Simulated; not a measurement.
{"material": "amorphous SiO₂/largely crystalline HfO₂ with an oxide layer of 75% Be and 25% Ga", "family": "dipole layers between amorphous silica and largely crystalline hafnia", "design": {"dopant": "Ga", "codopant": "Be", "share": 75}, "added_cations_1e14_per_cm2": {"Be": 5.44, "Ga": 1.81}, "method": "Learned potentials made this structure. NEP89 quenched the two films, and PET-MAD relaxed them, and then, with every mass set to 25 u, melted the middle of the stack at 5000 K, held it at 3200 K for 4.5 ps, cooled it to 1400 K in 9 ps and then to 100 K, and relaxed it. r²SCAN at 500 eV (PAW, Γ point, dipole correction) then relaxed it for up to 12 steps, towards 0.12 eV/Å. Atoms tagged 0 stayed where the potentials put them, and those tagged 2 moved as one body. The undoped stacks' and crystalline oxides' values were calculated beforehand in the DFT code, with the same PAW files. A threshold shift is the vacuum step of a blank, which is the same stack with a layer of HfO₂, less this stack's.", "check_against_measurements": "This method missed its check: for six elements, differences between mean shifts were 0.32 V off, where 0.25 was allowed and predicting no change gives 0.44. That supports a large change's direction, and not its size. The other quantities are unchecked. No measured shift was compared for Be. No measured shift was compared for Ga.", "limits": "There is no silicon channel, gate metal or fixed charge, and the layer was put at the interface by hand. The potentials have no explicit long-range electrostatics. PET-MAD's energies favour large dipoles more than r²SCAN's do, so it probably exaggerates differences between layers. The slab's free faces can set its gap. The melt's height is fixed by an assumed volume for each oxide, which the added thickness mostly repeats.", "note": "This is one small glass. Its step scatters from glass to glass by 0.6 to 1.2 V, depending on the layer, so only the mean of many is a prediction. A state's shares are as the DFT code divides it among the atoms, and another division would give other shares.", "zero_of_the_shifts": "The blank only adds HfO₂ to HfO₂, which should shift nothing, yet its vacuum step lies 0.26 ± 0.05 V from that of the stack with no layer, for an unknown cause. So the zero of these shifts is unsure by about that much, and those from the blank were mostly more negative than the measured ones.", "threshold_shift_of_all_cells_V": {"mean": 0.144, "standard_error": 0.078, "cells": 127, "mean_from_the_stack_with_no_layer": 0.412}, "r2SCAN": {"vacuum_step_hafnia_less_silica_eV": -0.223, "slab_gap_eV": 4.206, "highest_filled_state_shares": {"O": 0.95, "Si": 0.0, "Hf": 0.05, "Be": 0.0, "Ga": 0.0}, "lowest_empty_state_shares": {"O": 0.65, "Si": 0.18, "Hf": 0.06, "Be": 0.04, "Ga": 0.07}, "threshold_shift_V": -1.369, "largest_force_left_eV_per_angstrom": 0.112, "dopants": {"Be": {"effective_coordination_number": 3.0, "oxygen_bond_angstrom": 1.568, "share_of_its_oxygens_on_Si": 0.53, "share_of_its_oxygens_on_Hf": 0.53}, "Ga": {"effective_coordination_number": 3.89, "oxygen_bond_angstrom": 1.859, "share_of_its_oxygens_on_Si": 0.38, "share_of_its_oxygens_on_Hf": 0.62}}, "Si_O_Si_bridges": 42, "oxygens_on_one_Si": 12, "O_O_bonds": 0}, "structure_from_the_learned_potentials": {"cell_angstrom": [10.5, 10.5, 28.0], "elements": "O O O Si O O Si O O Si Si Si O O Si Si O Si O Si O Si Si Si O O Si O Si O O O Si Si O O Si O O Si O O Si O O O O O O O O O O Si O Si Si O O Si O O O O O O O O Si O O O O O O O Hf Hf Hf Hf Hf Hf O Hf O Hf O O O O Hf O Hf O O O Hf O O Hf O O O O O O Hf Hf O O O O Hf Hf O O O O O O O O O O Hf O O O O O Hf Hf Hf Hf O Hf O Hf O O O O O Hf Be O O O Be O Be Ga O O Be O Be Ga O O Be", "tags": "10010000100000111011110111110010001010000100001011110011000110000111010121122221211111121222112222112211111121212121211121222121221122221212122111111111111111111", "positions_angstrom": [[1.936, 2.462, 11.686], [1.394, 6.51, 7.549], [8.62, 4.161, 5.292], [0.931, 5.996, 10.76], [8.257, 10.079, 8.832], [5.277, 7.773, 5.764], [3.845, 8.242, 6.332], [9.301, 0.424, 6.73], [4.748, 8.179, 10.433], [4.896, 7.31, 9.042], [1.675, 0.043, 8.918], [8.517, 4.153, 8.42], [9.757, 8.275, 7.463], [2.667, 0.768, 7.88], [8.525, 9.959, 10.467], [5.403, 2.656, 11.469], [5.663, 1.42, 15.028], [6.628, 7.547, 6.618], [4.68, 5.779, 9.54], [3.04, 1.519, 10.929], [3.705, 2.251, 9.666], [7.286, 8.53, 12.653], [4.367, 3.67, 6.335], [4.563, 7.765, 12.054], [8.13, 0.808, 11.316], [0.105, 4.608, 11.186], [8.965, 4.518, 11.419], [0.926, 6.94, 12.038], [2.022, 5.938, 6.167], [6.277, 7.185, 8.184], [10.034, 9.546, 10.937], [3.202, 4.806, 6.2], [3.911, 0.792, 6.87], [8.727, 9.536, 7.381], [6.206, 2.491, 10.023], [3.847, 7.892, 7.936], [8.04, 1.912, 12.477], [3.892, 2.138, 5.912], [4.679, 3.568, 7.924], [0.535, 7.675, 8.27], [0.061, 2.708, 6.461], [9.239, 2.95, 12.002], [7.195, 4.681, 5.962], [7.486, 8.92, 6.55], [1.434, 8.998, 8.514], [0.747, 5.16, 5.45], [6.84, 9.782, 13.51], [3.81, 9.864, 6.089], [0.136, 6.858, 9.63], [6.671, 2.794, 12.432], [6.059, 7.487, 12.661], [4.404, 1.404, 11.867], [7.202, 4.192, 7.5], [10.064, 4.243, 6.112], [8.453, 5.422, 12.582], [3.841, 5.289, 10.823], [5.148, 2.332, 8.852], [7.341, 6.294, 5.901], [0.371, 0.977, 8.716], [6.339, 0.323, 17.707], [2.295, 0.176, 10.42], [2.702, 7.331, 5.577], [9.688, 4.899, 7.563], [8.979, 2.593, 8.536], [5.714, 4.137, 5.484], [2.3, 5.271, 10.314], [4.478, 3.968, 11.492], [8.289, 4.662, 9.955], [9.943, 1.676, 7.585], [3.862, 6.303, 12.053], [5.21, 1.019, 7.866], [3.597, 8.634, 12.974], [9.974, 0.895, 22.708], [0.039, 0.699, 15.313], [0.886, 6.5, 17.144], [1.224, 3.288, 20.692], [2.977, 4.706, 21.173], [1.224, 2.043, 22.28], [8.23, 7.288, 22.283], [0.4, 7.789, 15.577], [6.476, 4.707, 21.173], [8.47, 7.951, 18.622], [4.787, 7.001, 16.818], [2.974, 5.956, 16.842], [4.413, 4.475, 16.963], [9.833, 4.948, 16.899], [8.298, 6.114, 17.445], [8.236, 8.537, 20.701], [9.796, 6.171, 14.984], [1.226, 5.816, 20.893], [9.977, 9.952, 21.186], [1.228, 8.537, 20.7], [1.373, 3.176, 18.638], [9.237, 8.571, 16.696], [9.98, 8.584, 22.662], [2.976, 8.586, 22.656], [8.226, 2.041, 22.278], [2.974, 3.338, 22.648], [7.803, 0.514, 16.899], [7.383, 2.487, 15.895], [9.975, 3.337, 22.653], [4.725, 0.567, 20.889], [1.194, 9.26, 16.991], [1.447, 3.962, 16.662], [6.472, 7.357, 18.676], [6.202, 4.562, 18.982], [4.742, 8.38, 18.442], [6.278, 5.663, 17.34], [4.728, 5.82, 20.885], [3.136, 2.497, 14.292], [6.473, 3.337, 22.644], [2.905, 4.49, 19.029], [2.974, 9.954, 21.182], [9.872, 0.015, 17.033], [2.981, 6.143, 22.701], [0.809, 1.416, 17.71], [8.228, 0.564, 20.894], [9.92, 9.673, 18.991], [0.84, 3.198, 13.669], [2.934, 1.037, 16.066], [2.975, 0.897, 22.704], [8.76, 7.912, 13.192], [1.223, 0.565, 20.895], [4.723, 3.294, 20.69], [6.475, 9.955, 21.182], [5.111, 9.915, 17.135], [6.477, 6.144, 22.7], [2.986, 7.169, 18.487], [8.231, 3.288, 20.692], [8.228, 5.817, 20.889], [1.281, 2.227, 15.458], [4.625, 3.272, 18.579], [4.724, 2.043, 22.274], [4.729, 7.29, 22.28], [9.976, 6.142, 22.706], [9.977, 4.703, 21.178], [10.207, 4.301, 18.787], [1.227, 7.289, 22.284], [6.006, 1.94, 17.716], [6.478, 8.586, 22.653], [2.942, 9.642, 19.004], [4.727, 8.542, 20.697], [6.473, 0.897, 22.702], [1.159, 8.084, 18.699], [4.087, 1.576, 15.111], [6.605, 9.946, 19.05], [10.043, 7.064, 19.249], [7.529, 8.842, 11.066], [2.504, 8.099, 13.896], [3.132, 1.926, 18.675], [2.28, 2.872, 13.167], [2.549, 0.397, 17.72], [2.41, 7.114, 15.186], [9.29, 3.111, 16.247], [8.97, 6.355, 13.674], [0.976, 8.735, 13.87], [0.44, 3.164, 12.165], [10.469, 8.475, 12.343], [6.875, 4.324, 15.934], [8.005, 1.524, 14.052], [6.615, 0.553, 14.194]]}, "structure_after_r2SCAN": {"cell_angstrom": [10.5, 10.5, 28.0], "elements": "O O O Si O O Si O O Si Si Si O O Si Si O Si O Si O Si Si Si O O Si O Si O O O Si Si O O Si O O Si O O Si O O O O O O O O O O Si O Si Si O O Si O O O O O O O O Si O O O O O O O Hf Hf Hf Hf Hf Hf O Hf O Hf O O O O Hf O Hf O O O Hf O O Hf O O O O O O Hf Hf O O O O Hf Hf O O O O O O O O O O Hf O O O O O Hf Hf Hf Hf O Hf O Hf O O O O O Hf Be O O O Be O Be Ga O O Be O Be Ga O O Be", "tags": "10010000100000111011110111110010001010000100001011110011000110000111010121122221211111121222112222112211111121212121211121222121221122221212122111111111111111111", "positions_angstrom": [[1.95, 2.505, 11.629], [1.394, 6.51, 7.549], [8.62, 4.161, 5.292], [0.954, 6.074, 10.776], [8.257, 10.079, 8.832], [5.277, 7.773, 5.764], [3.845, 8.242, 6.332], [9.301, 0.424, 6.73], [4.812, 8.205, 10.406], [4.896, 7.31, 9.042], [1.675, 0.043, 8.918], [8.517, 4.153, 8.42], [9.757, 8.275, 7.463], [2.667, 0.768, 7.88], [8.548, 10.026, 10.449], [5.422, 2.688, 11.466], [5.773, 1.693, 14.893], [6.628, 7.547, 6.618], [4.69, 5.789, 9.546], [3.053, 1.53, 10.924], [3.709, 2.25, 9.651], [7.34, 8.67, 12.684], [4.367, 3.67, 6.335], [4.648, 7.849, 12.038], [8.202, 0.905, 11.26], [0.13, 4.677, 11.105], [9.0, 4.605, 11.389], [0.913, 7.017, 12.047], [2.022, 5.938, 6.167], [6.277, 7.185, 8.184], [10.063, 9.599, 10.852], [3.202, 4.806, 6.2], [3.911, 0.792, 6.87], [8.727, 9.536, 7.381], [6.209, 2.51, 10.01], [3.847, 7.892, 7.936], [8.104, 2.002, 12.42], [3.892, 2.138, 5.912], [4.679, 3.568, 7.924], [0.535, 7.675, 8.27], [0.061, 2.708, 6.461], [9.292, 3.051, 11.97], [7.195, 4.681, 5.962], [7.486, 8.92, 6.55], [1.434, 8.998, 8.514], [0.747, 5.16, 5.45], [6.922, 9.924, 13.548], [3.81, 9.864, 6.089], [0.138, 6.889, 9.63], [6.724, 2.874, 12.372], [6.124, 7.612, 12.701], [4.428, 1.431, 11.852], [7.202, 4.192, 7.5], [10.064, 4.243, 6.112], [8.536, 5.548, 12.539], [3.886, 5.353, 10.868], [5.148, 2.332, 8.852], [7.341, 6.294, 5.901], [0.371, 0.977, 8.716], [6.487, 0.66, 17.518], [2.309, 0.182, 10.414], [2.702, 7.331, 5.577], [9.688, 4.899, 7.563], [8.979, 2.593, 8.536], [5.714, 4.137, 5.484], [2.344, 5.373, 10.383], [4.485, 3.995, 11.49], [8.284, 4.696, 9.938], [9.943, 1.676, 7.585], [3.984, 6.369, 12.09], [5.21, 1.019, 7.866], [3.671, 8.802, 12.843], [10.13, 1.294, 22.513], [0.2, 1.023, 15.105], [1.016, 6.808, 17.03], [1.381, 3.687, 20.498], [3.133, 5.104, 20.979], [1.381, 2.441, 22.085], [8.387, 7.686, 22.088], [0.51, 8.047, 15.466], [6.633, 5.105, 20.978], [8.613, 8.312, 18.452], [4.912, 7.346, 16.664], [3.12, 6.273, 16.735], [4.575, 4.806, 16.762], [9.942, 5.23, 16.752], [8.452, 6.466, 17.277], [8.392, 8.935, 20.506], [9.952, 6.379, 14.873], [1.382, 6.214, 20.698], [10.134, 10.35, 20.991], [1.384, 8.936, 20.505], [1.531, 3.515, 18.462], [9.372, 8.903, 16.498], [10.137, 8.982, 22.468], [3.132, 8.984, 22.461], [8.382, 2.439, 22.083], [3.13, 3.737, 22.454], [7.925, 0.806, 16.686], [7.489, 2.819, 15.749], [10.131, 3.735, 22.459], [4.882, 0.966, 20.695], [1.318, 9.568, 16.805], [1.571, 4.284, 16.498], [6.619, 7.716, 18.49], [6.36, 4.934, 18.776], [4.886, 8.725, 18.272], [6.438, 6.031, 17.138], [4.884, 6.218, 20.69], [3.286, 2.816, 14.121], [6.63, 3.736, 22.449], [3.054, 4.859, 18.811], [3.13, 10.352, 20.988], [10.02, 0.352, 16.827], [3.137, 6.542, 22.507], [0.976, 1.749, 17.508], [8.384, 0.962, 20.699], [10.06, 10.042, 18.786], [0.964, 3.526, 13.542], [3.069, 1.299, 15.856], [3.132, 1.296, 22.51], [8.827, 8.052, 13.16], [1.38, 0.964, 20.7], [4.88, 3.692, 20.495], [6.632, 10.353, 20.987], [5.24, 10.267, 16.97], [6.634, 6.542, 22.506], [3.134, 7.528, 18.346], [8.388, 3.687, 20.497], [8.385, 6.215, 20.695], [1.441, 2.532, 15.314], [4.792, 3.644, 18.391], [4.881, 2.442, 22.079], [4.885, 7.688, 22.085], [10.133, 6.54, 22.511], [10.134, 5.102, 20.983], [10.364, 4.637, 18.634], [1.384, 7.687, 22.09], [6.183, 2.292, 17.542], [6.635, 8.984, 22.459], [3.088, 10.005, 18.819], [4.883, 8.94, 20.503], [6.63, 1.295, 22.508], [1.299, 8.428, 18.536], [4.215, 1.862, 14.928], [6.764, 10.313, 18.866], [10.177, 7.432, 19.091], [7.53, 8.96, 11.088], [2.593, 8.356, 13.807], [3.303, 2.288, 18.449], [2.378, 3.134, 13.025], [2.723, 0.738, 17.534], [2.53, 7.399, 15.069], [9.396, 3.369, 16.15], [9.087, 6.505, 13.601], [1.075, 8.981, 13.739], [0.501, 3.288, 12.094], [10.525, 8.604, 12.292], [7.05, 4.672, 15.743], [8.125, 1.663, 13.992], [6.753, 0.72, 14.227]]}, "run_times": ["melt and quench of 2 cells with the learned potential PET-MAD, 64 runs (161 atoms): 1,880 to 5,848 s each on 4 vCPUs (AMD EPYC, Intel Xeon).", "r²SCAN relaxation, 127 runs (161 atoms): 128 to 845 s each on 16 vCPUs (AMD EPYC, Intel Xeon).", "HSE06 single point, 4 runs (161 atoms): 317 to 617 s each on 16 vCPUs (AMD EPYC)."]}